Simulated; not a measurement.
{"formula": "Mg2BeCl6", "space_group": "C2/c", "property": "Bader charges", "method": {"name": "r²SCAN+rVV10, with Bader's analysis of the density", "program": "our DFT code", "known_error": "In our tests on over 100 crystals, our DFT code's and VASP's mean charges of an element differed by 0.01 e in the median, and by about 0.3 e at most, in perchlorates, where our DFT code's match a calculation with all the electrons."}, "notes": ["A Bader charge is not an oxidation state: in a salt it's usually smaller, and in an alloy it also counts how the atoms share the space.", "Our own script averages the atoms' charges, and gives any maximum of the density on a bond between two like atoms of a non-metal or metalloid to those atoms.", "The remaining notes are on the crystal's structure and ground state.", "The gap of a halide in r²SCAN+rVV10 is typically 25 to 35% too narrow, by our tests."], "caution": "The crystal's structure or ground state is in some doubt; see the notes after the results.", "structure": {"cell": {"a": 12.875, "b": 13.299, "c": 5.889, "beta": 119.4}, "sites": [["Mg", "8f", 0.2076, 0.0907, 0.3997], ["Be", "4e", 0, 0.315, 0.25], ["Cl", "8f", 0.1027, 0.4005, 0.5677], ["Cl", "8f", 0.109, 0.236, 0.1565], ["Cl", "8f", 0.1505, 0.0726, 0.7185]], "relaxed_in": "r²SCAN+rVV10", "starting_structure": "a calculated one from the Alexandria database"}, "values": {"mean_charges_e": {"Mg": 1.73, "Be": 1.73, "Cl": -0.86}, "mean_basin_volumes_Å3": {"Mg": 6.1, "Be": 1.8, "Cl": 34.1}}, "ground_state": {"method": "r²SCAN+rVV10", "program": "our DFT code", "energy_above_hull_meV_per_atom": 94, "magnetic_order": "none"}, "notes_on_the_results": {"notes": ["The remaining notes are on the crystal's structure and ground state.", "The crystal's relaxation moved far from the starting structure."]}, "run_times": {"this_property": ["Our DFT code, r²SCAN+rVV10 single point with Bader charges (18 atoms, 90 k-points): 20 s on 16 vCPUs (Intel Xeon)."]}}